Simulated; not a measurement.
{"step": "Rh(EtCp)(chd)* + O* → Rh(chd)* + cyclo[C(CH2CH3)CH(O)CHCHCH]*", "abbreviations": {"EtCp": "ethylcyclopentadienyl, C7H9", "chd": "1,3-cyclohexadiene, C6H8"}, "face": "Rh(100)", "about": "Part of a network of reactions for the thermal atomic layer deposition of Rh on itself. The slab was cut from the crystal at rev-vdW-DF2's lattice (a = 3.811 Å), and is 7.6 Å thick, with its lowest 60% of atoms held. In rev-vdW-DF2 its surface energy is 14% above that of the lowest face that was tried, (111). In rev-vdW-DF2's tests of this slab with Cl, CO and an adatom, a finer k-mesh than the energies' moved an energy of adsorption by up to 0.01 eV (0.6%), a wider cell (where the site was the same) by 0.007 eV (0.4%), and more held layers by 0.02 eV (1.1%), where the percentages are of those energies' mean size.", "method": "Plane-wave PAW DFT in our DFT code. rev-vdW-DF2 made the structures and vibrations, from starts that learned potentials proposed, and r²SCAN+rVV10, optB88-vdW and RPBE are single points on those structures. optB88-vdW is close kin to rev-vdW-DF2, so their agreement shows little, and RPBE has no dispersion, so it binds large fragments too weakly. A star marks what is adsorbed. Each fragment is alone in its cell on a clean face, where a film that grows is crowded and rough. Energies are electronic, with no zero-point energy unless they say so. The slab is Rh125, with its lowest 75 atoms held, in a cell of 1.82 nm² by 27.5 Å, with a dipole correction. Its k-mesh is 2×2 shifted for structures and 3×3 shifted for energies, which are extrapolated from a Gaussian smearing of 0.2 eV. Each energy had a search for lower electronic states. rev-vdW-DF2's also tested for a magnet, and the other methods have spin only where it found one. Wavenumbers are with the slab held still, so by the reduced mass the stretch of a bond to one of its atoms is too low, by up to about half where that atom is much the lighter. Reactants and products are each at their lowest found, and apart, from runs that aren't among those timed here. For a metal complex that any cycle doses, a whole silane, H2, O2, O3 and N2O, that is only among the forms in which it lands from the gas. Atoms count as bonded within 1.22 times the sum of their covalent radii plus 0.1 Å, and hollows of different stacking aren't told apart.", "search": "The learned potential PET-MAD began 64 scans, and refined the lowest. Another learned potential climbed from 32 copies of the lowest tops. DFT tried 4 of the lowest paths, and a lower one may exist. Moves between sites and conformers are taken to be faster than the step. One calculator jumped between all these structures, which is the likely cause of any warning on its trajectory's energy.", "known_errors": ["Against 15 barriers of small molecules on Ru, Rh, Ir and NiAl, derived from measurements (three are those of functionals that match molecular beams, one of them RPBE), the mean absolute error was 0.41 eV (46% of the mean size) in rev-vdW-DF2, 0.50 (55%) in r²SCAN+rVV10, 0.35 (39%) in optB88-vdW and 0.16 (18%) in RPBE. On average rev-vdW-DF2 put the 7 from the gas 0.56 eV (77%) too low, the 5 splittings on the surface 0.29 eV (31%) too low and the 3 recombinations 0.28 eV (22%) too high. In rev-vdW-DF2, 29 differences between them of over 0.2 eV (0.87 on average) were 58% off, and 86% had the right sign. So rev-vdW-DF2 missed our pass mark (0.2 eV and 25%, with differences under 50% off and 85% right in sign). RPBE met it. Trends between faces are barely tested. No measured case had a halogen, a precursor or a large ligand, or was on Mo or a silicide.", "In all 26 whole reactions that were checked against tabulated enthalpies (of metal halides, carbonyls and RuO₄), all four methods put the way from the gaseous precursor to the film too far uphill, by a mean 1.6 to 1.9 eV a molecule (47% to 57% of the mean size). Their spread doesn't show this error, and how it's shared among the steps is unknown.", "A random 162 steps were searched again on PET-MAD alone, about three times as hard and from another seed. In rev-vdW-DF2 its top was over 0.1 eV lower (about 14% of a typical barrier) in 24, and that much higher in 11. Only 10 of the lower ones were converged saddles that lead to the products, and those were at most 0.5 eV lower.", "As a test of the program alone, VASP made r²SCAN+rVV10 single points on the same structures for 1099 steps of smaller fragments without spin. Its barriers differed from our DFT code's by a mean 0.004 eV (0.6% of their mean size), and by at most 0.03."], "outcome": "On the lowest proposed path DFT couldn't converge this step's saddle, so the barrier is only an estimate, which may be too high or too low. The top is no stationary point: DFT relaxed it with its reacting coordinates held where PET-MAD's path was highest, and with springs on any other bond within the adsorbate that was about to part. Its distances from the slab were held too, as a first relaxation slid away from that point or was otherwise unsound. ", "reaction_energy_eV": {"rev-vdW-DF2": -2.1, "r²SCAN+rVV10": -2.31, "optB88-vdW": -2.09, "RPBE": -1.18, "range": "1.13 eV, 59% of their mean size (0.22 eV without RPBE)", "signs": "agree"}, "in_rev-vdW-DF2": {"apart": {"Rh(EtCp)(chd)*": "C to 1 Rh (×5)", "O*": "O to 4 Rh", "Rh(chd)*": "Rh to 4 Rh; C to 1 Rh (×2)", "cyclo[C(CH2CH3)CH(O)CHCHCH]*": "C to 1 Rh (×4); O to 2 Rh"}, "at_the_top": {"bonds_to_the_slab_Å": {"C9–Rh(s)": [2.19], "C10–Rh(s)": [2.07], "C12–Rh(s)": [2.14], "C14–Rh(s)": [2.24], "O32–Rh(s)": [2.08, 2.14, 2.16, 2.22]}, "own_bonds_Å": {"C2–C6": 1.52, "C6–C9": 1.52, "C9–C10": 1.49, "C10–C12": 1.49, "Rh1–C14": 2.18, "C12–C14": 1.48, "Rh1–C16": 2.29, "C9–C16": 1.47, "C14–C16": 1.47, "Rh1–C18": 2.12, "Rh1–C20": 2.14, "C18–C20": 1.43, "Rh1–C22": 2.13, "C20–C22": 1.43, "C22–C24": 1.51, "C24–C27": 1.54, "Rh1–C30": 2.17, "C18–C30": 1.43, "C27–C30": 1.51}, "bader_charge_e": -0.75, "bader_charges_e": {"Rh1": 0.39, "C2": 0.01, "C6": 0.05, "C9": -0.07, "C10": -0.08, "C12": -0.12, "C14": -0.25, "C16": -0.18, "C18": -0.08, "C20": -0.08, "C22": -0.05, "C24": 0.05, "C27": 0.06, "C30": -0.06, "O32": -0.82}, "work_function_eV": {"clean": 5.37, "with_it": 3.98}, "d_band_centre_of_the_bonded_atoms_when_clean_eV": -1.69, "largest_move_of_a_slab_atom_Å": 0.09, "wavenumbers_cm-1": "20i 32 36 45 50 70 73 95 106 113 134 148 170 213 227 237 262 289 332 358 366 389 398 418 451 459 504 551 571 579 617 645 727 744 760 769 788 794 811 826 836 868 886 904 910 913 938 954 973 984 994 995 1026 1045 1055 1097 1099 1125 1155 1163 1209 1219 1228 1242 1245 1253 1302 1308 1321 1328 1352 1385 1396 1406 1412 1426 1435 1441 1445 2794 2868 2885 2909 2910 2921 2962 2966 2983 2984 3005 3007 3042 3048 3065 3077 3091"}}, "notes": ["Rh(EtCp)(chd)* is taken as it lands from the gas, with no full bond from its Rh to the slab. A form with one may be much lower, and may be the one in which it lands on another face.", "Whatever has over nine atoms other than H is in a wider cell than the rest. Each energy is taken against its own cell's clean slab."], "run_times": ["a search for a fragment's poses with the learned potential PET-MAD (156 atoms): 2,866 s on 16 vCPUs (Intel Xeon).", "a search for a step's saddles with the learned potential PET-MAD (157 atoms): 6,803 s on 16 vCPUs (Intel Xeon).", "rev-vdW-DF2 search for a saddle and its ends in our DFT code, with the learned potential PET-MAD choosing the steps (157 atoms): 28,909 s on 16 vCPUs (Intel Xeon).", "rev-vdW-DF2 relaxation of a slab in our DFT code (125 atoms): 209 s on 16 vCPUs (Intel Xeon).", "a run of our DFT code that needed more memory, 2 runs (125 to 157 atoms): 569 to 1,071 s each on 16 vCPUs (Intel Xeon).", "rev-vdW-DF2 single point on a slab in our DFT code, with a search for lower electronic states, 2 runs (125 to 157 atoms): 572 to 957 s each on 32 vCPUs (AMD EPYC, Intel Xeon).", "r²SCAN+rVV10 single point on a slab in our DFT code, with a search for lower electronic states, 2 runs (125 to 157 atoms): 551 to 968 s each on 16 vCPUs (Intel Xeon).", "optB88-vdW single point on a slab in our DFT code, with a search for lower electronic states, 2 runs (125 to 157 atoms): 224 to 336 s each on 16 vCPUs (AMD EPYC, Intel Xeon).", "RPBE single point on a slab in our DFT code, with a search for lower electronic states, 2 runs (125 to 157 atoms): 101 to 321 s each on 16 vCPUs (AMD EPYC, Intel Xeon).", "rev-vdW-DF2 single point on a slab in our DFT code, with a search for lower electronic states (125 atoms): 273 s on 16 vCPUs (Intel Xeon).", "searches for saddles and their ends with a learned potential, and not DFT (157 atoms): 24 s on one shared H100.", "rev-vdW-DF2 relaxation of a held top in our DFT code, with the learned potential PET-MAD choosing the steps (157 atoms): 341 s on 16 vCPUs (Intel Xeon).", "rev-vdW-DF2 force constants of an adsorbate by finite differences in our DFT code, 6 runs (157 atoms): 1,561 to 2,529 s each on 16 vCPUs (AMD EPYC, Intel Xeon)."]}